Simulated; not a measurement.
{"formula": "CaMoO4", "space_group": "C2/m", "property": "point defect", "of": {"defect": "Ca vacancy", "site": ["Ca", "4g", 0, 0.1879, 0]}, "method": {"name": "r²SCAN supercell at one k-point, searched from several starting structures in PBEsol, corrected for its size, and set against HSE06's band edges", "program": "VASP 6.6.1, with our DFT code for the band edges and the permittivity, and pydefect 0.10.1 for the correction"}, "notes": ["Only the nearest neighbours are listed, so longer bonds may be left out.", "The remaining notes are on the crystal's structure and ground state.", "In a wide-gap oxide of Ti, V, Nb, Ta, Mo or W, the gap in r²SCAN is typically 0 to 15% below the measured edge of absorption, by our tests."], "caution": "Some of these results are doubtful; see the notes after them.", "structure": {"cell": {"a": 10.997, "b": 10.059, "c": 7.465, "beta": 103.58}, "sites": [["Ca", "4g", 0, 0.1879, 0], ["Ca", "4i", 0.2117, 0, 0.3663], ["Mo", "4h", 0, 0.25, 0.5], ["Mo", "4i", 0.2684, 0, 0.9029], ["O", "4i", 0.1453, 0, 0.0316], ["O", "4i", 0.202, 0, 0.6658], ["O", "8j", 0.0445, 0.1551, 0.3218], ["O", "8j", 0.1272, 0.3491, 0.6037], ["O", "8j", 0.1418, 0.3566, 0.0397]], "relaxed_in": "r²SCAN", "starting_structure": "a guess, made by putting other elements into another crystal's structure, and relaxing or resizing it with learned potentials"}, "values": {"stable_charges": null, "transition_levels": null, "formation_energy_with_fermi_level_at_valence_band_top_eV": null, "formation_energy_with_fermi_level_in_mid_gap_eV": null}, "ground_state": {"method": "r²SCAN", "program": "our DFT code", "energy_above_hull_meV_per_atom": 70, "magnetic_order": "none"}, "notes_on_the_results": {"notes": ["Charges from +4 to −2 were calculated, in a supercell of 48 atoms whose images lie 9.6 Å apart. There, at one mean-value k-point, away from Γ, VASP relaxed 24 defect structures with PBEsol, and then, with r²SCAN, the best at each charge that the defect held. A relaxation stops, often at its first step in the second functional, once it is predicted to gain under 4 meV more in the first or 8 meV in the second, and that gain is counted. One that runs out of steps may have up to 50 meV left. The size correction (after Kumagai and Oba) uses a static permittivity of 6.6 to 7.0 by axis. Of two sites it is on the one that is lowest at a charge of −2, by 0.38 eV in PBEsol. Its other charges were started only there, and on another site its levels may differ.", "The band edges are HSE06's, by our DFT code, 5.5 eV apart. Aligned by the mean electrostatic potential, HSE06's valence-band top lies 0.70 eV below r²SCAN's, and its conduction-band bottom 0.41 eV above r²SCAN's, whose gap is 4.41 eV with the supercell's settings. Unless it is said below, a deep level stays put while those edges move, so its depth changes by that edge's shift.", "The defect's levels aren't settled, since at a charge of +3 a run didn't finish or didn't settle, and at a charge of +2 and 0 the whole cell rearranged. Started from the same rearrangement, the perfect supercell gains nothing that matters in PBEsol, so the rearrangement is the defect's own, and reaches too far for this cell.", "The study goes on without counting those runs of the defect, so none of the numbers below is settled. That leaves no calculated state at a charge of +3, +2 and 0, though one there may be stable. It may lie far lower, so any formation energy below may be far too high, and any charge beyond those that were calculated is a guess. As the Fermi level rises through the gap, the defect's charge goes from +1 to −1, then −2. (+1/−1) isn't settled: at a charge of 0, a state that holds its hole may be missing. The charge of +1 may not be stable at all, since the state at a charge of 0 may lie lower. (−1/−2) lies 1.97 eV above the valence-band top and 3.55 eV below the conduction-band bottom: its hole traps itself on a single O (one with 1 Ca and 1 Mo neighbours). That comes from the closed shell's own orbital, counted from the band edge, which avoids the self-interaction that spreads such a carrier. This level moves with that edge, so HSE06's shift is no part of its depth.", "At a charge of −2, its 6 nearest O (at first 2.28 to 2.45 Å away) move by up to 0.3 Å outwards. At a charge of +1, with one unpaired electron and 90% of the atoms' spin on two O, one O atom nearby moves 3.1 Å, into the empty site, and then has 1 O at 1.34 Å, while one other O atom moves 2.3 Å towards the site. At a charge of −1 the defect has the trapped hole. 67% of its orbital is on one O, with 22% on another O nearby. The first O's bond to Mo, of 1.74 Å, lengthens by 0.13 Å, and its bond to Ca, of 2.29 Å, lengthens by 0.10 Å. The O moves 0.25 Å relative to those neighbours. Farther out, three O at 2.83 to 5.48 Å move most, by 0.53 to 0.68 Å.", "Formation energy, not settled: 2.10 eV with the Fermi level in mid-gap (2.37 eV at the valence-band top and −3.42 eV at the conduction-band bottom), under the conditions of growth that favour the defect most, with a chemical potential, counted from the element at 0 K, of −6.73 eV for Ca, in equilibrium with O₂ gas at 1000 K and 1 bar and solid MoO₃ from the Materials Project. Under the conditions that favour it least, it costs 3.04 eV more. Where the energy is below zero, the defect would form until it had moved the Fermi level.", "At a charge of −1 the defect can capture an electron from the conduction-band bottom, which frees 3.55 eV. Its luminescence isn't settled, since its levels aren't, so these numbers are only for information. The atoms then move, by 7.3 amu^½ Å in mass-weighted distance, and give 1.65 eV to phonons, so the emission peaks at 1.90 eV. Of that relaxation, 0.43 eV is the correction for the cell's size, mostly for the ions' polarisation beyond it. The motion and its forces are only those within the cell. By the forces that set off that motion, the phonons' mean energy is 54 meV, and so the Huang–Rhys factor is 31. That makes the band 0.70 eV wide at half its height in the cold, and 0.80 eV at 300 K. The two states' parabolas cross 0.54 eV up, which is the classical barrier to capture without light. Any error in HSE06's gap passes into these energies.", "At a charge of +4, +2 and 0 at least one starting structure didn't settle, or rearranged the whole cell, and is left out. At a charge of 0 or above, the vacancy's holes can bond the anions around it in many ways. So further starting structures brought those anions together, or moved one towards the empty site. The most promising new structures, if any, were also relaxed in r²SCAN, and count where it finds them clearly lower. A still lower one isn't ruled out.", "These further numbers aren't settled. States at a charge of +2 and 0 aren't counted, since the whole cell rearranged. If they are counted, then by r²SCAN's own states, at +2, +1, 0 and −2, without the trapped one, (+2/+1) lies 1.16 eV above the valence-band top, (+1/0) lies 1.26 eV above the valence-band top and (0/−2) lies 1.99 eV above the valence-band top.", "The remaining notes are on the crystal's structure and ground state.", "The crystal lies 70 meV per atom above another structure of this formula, a measured one (COD 1570754) in space group I4_1/a."], "on_the_method": {"known_error": "This sort of defect wasn't checked systematically, but donors' levels deeper than 0.1 eV were 0.4 eV from measured ones on average, and anion vacancies' 0.6 eV; formation energies were 0.5 eV off for Schottky and Frenkel pairs, nearly all in halides, and a like calculation of neutral oxygen vacancies was 0.8 eV off."}}, "run_times": {"this_property": ["Our DFT code, r²SCAN single point (24 atoms, 24 k-points): 16 s on 4 vCPUs (AMD EPYC).", "Our DFT code, HSE06 single point with band energies (24 atoms, 18 k-points, bands at 2 k-points): 70 s on 16 vCPUs (AMD EPYC).", "Our DFT code, r²SCAN single point with band energies (24 atoms, 50 k-points, bands at 4 k-points): 6 s on 16 vCPUs (AMD EPYC).", "Our DFT code, r²SCAN DFPT Γ-point phonons, permittivity and Born charges with their ground state (24 atoms, 24 k-points, further k-points of its own for the field's response): 51 s on 16 vCPUs (AMD EPYC).", "pydefect, finite-size charge corrections, 25 runs: 1 to 4 s each on 4 vCPUs, summing to 60 s.", "Its runs, timed or not, include those on the perfect crystal, and any on an element, but not those behind its hull of competing phases."]}}